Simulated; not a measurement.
{"formula": "CaZr4(PO4)6", "space_group": "R-3", "property": "band gap under pressure", "method": {"name": "r²SCAN, from cells of slightly less and more volume with the shape and atoms relaxed, at 0 K", "program": "dft", "known_error": "In our tests of r²SCAN on nine mostly stiff crystals without moments, the gap's dE/d ln V was on average 1.0 eV from the measured one and its dE/dP 7 meV per GPa, though a soft crystal's error per GPa can be many times that."}, "notes": ["The remaining notes are on the crystal's structure and ground state.", "The gap in r²SCAN is typically 20 to 30% too narrow, by our tests."], "caution": "Some of these results are doubtful; see the notes after them.", "structure": {"cell": {"a": 8.857, "c": 22.641}, "sites": [["Ca", "3a", 0, 0, 0], ["Zr", "6c", 0, 0, 0.1485], ["Zr", "6c", 0, 0, 0.3613], ["P", "18f", 0.0109, 0.293, 0.7469], ["O", "18f", 0.0086, 0.1964, 0.8036], ["O", "18f", 0.0131, 0.8302, 0.917], ["O", "18f", 0.0406, 0.2132, 0.4096], ["O", "18f", 0.042, 0.2088, 0.6932]], "relaxed_in": "r²SCAN", "starting_structure": "a calculated one from the Materials Project"}, "values": {"gap_slope_with_pressure_meV_per_GPa": null, "gap_slope_with_log_volume_eV": null, "least_direct_gap_slope_with_log_volume_eV": null, "hydrostatic_bulk_modulus_GPa": 92.4}, "ground_state": {"method": "r²SCAN", "program": "dft", "energy_above_hull_meV_per_atom": 0, "band_gap_eV": 4.98, "magnetic_order": "none"}, "notes_on_the_results": {"notes": ["With 2% less and more volume (steps of 0.02 in ln V), and the shape and atoms relaxed, the pressure changes by +1.72 and −1.98 GPa, which is a bulk modulus of 92.4 GPa. Each 1% of volume changes a by 0.33% and c by 0.34%.", "The r²SCAN gap changes by +151 meV when squeezed and by −135 meV when stretched. Those make no single slope. The squeezed side alone gives a dE/d ln V of −7.57 eV and the stretched side −6.73, and neither counts as a result.", "The least direct gap changes by +136 meV when squeezed and by −121 meV when stretched. Those make no single slope. The squeezed side alone gives a dE/d ln V of −6.82 eV and the stretched side −6.05, and neither counts as a result."]}, "run_times": {"this_property": ["r²SCAN relaxation in a fixed cell, 7 runs (35 atoms, 98 k-points): from 15 s (2 steps) to 42 s (7 steps) on 16 vCPUs (AMD EPYC), summing to 3.4 min.", "r²SCAN single point with band energies, 3 runs (35 atoms, 25 k-points, bands at 30 k-points): 12 to 13 s each on 16 vCPUs (AMD EPYC), summing to 37 s.", "Together these used 64 vCPU-minutes."]}}